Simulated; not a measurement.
{"formula": "Sc2Fe5ZnB2", "space_group": "P4/mbm", "property": "Bader charges", "method": {"name": "r²SCAN, with Bader's analysis of the density", "program": "our DFT code", "known_error": "In our tests on over 100 crystals, our DFT code's and VASP's mean charges of an element differed by 0.01 e in the median, and by about 0.3 e at most, in perchlorates, where our DFT code's match a calculation with all the electrons."}, "notes": ["Sites are numbered by element in the order of the structure's list, and are given only where an element's atoms differ by 0.05 e or more.", "A Bader charge is not an oxidation state: in a salt it's usually smaller, and in an alloy it also counts how the atoms share the space.", "Our own script averages the atoms' charges, and gives any maximum of the density on a bond between two like atoms of a non-metal or metalloid to those atoms.", "Electrons between the atoms, as in an electride, count as an atom's unless the density has a maximum there.", "The remaining notes are on the crystal's structure and ground state.", "r²SCAN puts the magnetic metals Cr, Fe and Co too low in energy beside many of their compounds, so one that has been made can seem unstable, most of all where that element is among its competing phases.", "r²SCAN can give a metal moments that are too large, or that the real one lacks, and can choose the wrong order."], "structure": {"cell": {"a": 8.636, "c": 3.202}, "sites": [["Sc", "4g", 0.1763, 0.6763, 0], ["Fe", "2c", 0, 0.5, 0.5], ["Fe", "8j", 0.0678, 0.2243, 0.5], ["Zn", "2a", 0, 0, 0], ["B", "4g", 0.3815, 0.8815, 0]], "relaxed_in": "r²SCAN", "starting_structure": "a calculated one from the Alexandria database"}, "values": {"mean_charges_e": {"Sc": 1.49, "Fe": -0.15, "Zn": -0.31, "B": -0.96}, "charges_of_unlike_sites_e": {"Fe1": -0.07, "Fe2": -0.17}, "mean_basin_volumes_Å3": {"Sc": 9.8, "Fe": 13.0, "Zn": 14.6, "B": 10.0}}, "ground_state": {"method": "r²SCAN", "program": "our DFT code", "energy_above_hull_meV_per_atom": 185, "magnetic_order": "ferromagnetic"}, "run_times": {"this_property": ["Our DFT code, r²SCAN single point with Bader charges (20 atoms, 400 k-points, spin-polarised): 68 s on 16 vCPUs (Intel Xeon)."]}}